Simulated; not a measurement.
{"title": "The residual resistivity of Ti (hcp) with P on sites of Ti, 12.0 for each 100 of all its sites", "composition, at.%": {"Ti": 88.0, "P": 12.0}, "the perfect crystal": "Ti (hcp), P6_3/mmc (194)", "series": ["The residual resistivity of Ti (hcp) with P on sites of Ti", "The residual resistivity of Ti (hcp) with defects, about 12 for each 100 of all the crystal's sites", "The residual resistivity of metals with P on sites of the host, about 12 for each 100 of all the crystal's sites"], "method": "The Kubo–Greenwood formula, summed by our own script on the levels and velocities of plane-wave PAW DFT in VASP 6.6.1, in r²SCAN, PBEsol and LDA, all on structures that PBEsol relaxed at 400 eV on 2×2×2 k-points. Each method has one self-consistent run on each cell, on 8 other inequivalent k-points, at 400 eV, with a Gaussian smearing of 0.1 eV and the PBE PAW datasets P and Ti_pv. The runs have no spin, and no moments were tried. A periodic cell conducts perfectly by itself, so each one's conductivity, as a mean over directions, was summed with an added scattering rate η of 0.1 to 0.5 eV (a Lorentzian's half width), and fitted to 1/(ρ + aη) + cη. The result is the cells' mean ρ, and the extrapolation is our own. The atoms are at rest, so it leaves out phonons, as well as grain boundaries, surfaces, spin–orbit coupling and localisation beyond the cell.", "structures found by": "Three supercells of different shapes each had 192 Ti sites. In each, 23 random Ti atoms were replaced by P. Each cell was shaken and relaxed on the learned potential PET-MAD, and PBEsol then relaxed its atoms and its cell. The disorder is frozen in, and wasn't annealed. We didn't calculate whether the crystal would hold so much, or would hold it in this form, so a real film may instead have other defects, clusters or a second phase.", "our tests": "We compared about 680 of our results with about 3 defects for each 100 sites, in PBEsol, with the dilute limit by another method and program, which they needn't match exactly. In hosts with ample carriers, about 530 defects with no spin gave a median of 0.99 times that limit, with four fifths between 0.78 and 1.22 times, and all between 0.3 and 2.5. Another 70 weak scatterers, whose limit is under 5 µΩ·cm, gave 0.8 to 2.3 times, and 34 that were run with spin 0.2 to 1.9. In semimetals and other hosts with few carriers, 46 gave 0.1 to 3.3 times. That leaves out the cases that we call unresolved and ten whose guests lay in another place, and no larger amount was compared. The functionals share these errors, so their spread is no bound on them.", "lab check": "This method narrowly passed its lab check on crystals. r²SCAN (or PBEsol, for three with moments) was off by a factor of 1.32 on average, where our limit for passing is 1.35, against the measured residual resistivities of 21 crystals with 2 to 26% of vacancies or solutes. It gave 0.6 to 1.3 times the measured value, but 3.5 times for one nitride whose perfect crystal is unstable. It put in the right order all ten pairs that differ only in amount, and whose measured values differ by over 20%. None had interstitials or exchanged atoms, and none was of NiAl, TiN, Ru, Mo, Rh or Ir.", "doubts": ["Some of these results are doubtful; see the notes after them."], "results": {"r²SCAN": {"the residual resistivity, in µΩ·cm": 184, "the same from each cell alone, µΩ·cm": [191, 173, 189], "the same from η of 0.2 to 0.6 eV, µΩ·cm": 182, "the same for the perfect crystal, which should give zero, µΩ·cm": 4.4, "states at the Fermi level, per eV and atom": 1.1, "the perfect crystal's states there": 0.77}, "PBEsol": {"the residual resistivity, in µΩ·cm": 163, "the same from each cell alone, µΩ·cm": [169, 153, 167], "the same from η of 0.2 to 0.6 eV, µΩ·cm": 161, "the same for the perfect crystal, which should give zero, µΩ·cm": 6.5, "states at the Fermi level, per eV and atom": 1.2, "the perfect crystal's states there": 0.94}, "LDA": {"the residual resistivity, in µΩ·cm": 157, "the same from each cell alone, µΩ·cm": [163, 147, 161], "the same from η of 0.2 to 0.6 eV, µΩ·cm": 156, "the same for the perfect crystal, which should give zero, µΩ·cm": 6.9, "states at the Fermi level, per eV and atom": 1.2, "the perfect crystal's states there": 0.99}}, "the methods' range, as % of their mean": 16, "the resistivity over the number of defects for each 100 of all the sites, µΩ·cm": {"r²SCAN": 15, "PBEsol": 14, "LDA": 13}, "each element's rough share of the states at the Fermi level within the atoms' spheres, in r²SCAN, %": {"Ti": 100, "P": 0}, "the relaxed cells, in PBEsol": {"density, g/cm³": 4.77, "the perfect crystal's density, g/cm³": 4.75, "swelling over the perfect crystal with as many sites, % by volume (unsure by 0.5 points or more)": -4.6, "the largest principal strain of any cell against the perfect crystal, at equal volumes, % (unsure by up to 2 points)": 6.6, "rms move of the atoms from their sites, Å": 0.57, "shortest and typical distance from an atom of the first element to the nearest of the second, Å": {"P–P": [2.81, 3.41], "P–Ti": [2.34, 2.48], "Ti–Ti": [2.43, 2.64]}}, "the first cell": {"vectors, Å": [[11.292, 0.203, 8.774], [-6.038, -9.941, 9.048], [5.771, -9.885, -9.156]], "atoms, Å": [["P", -0.69, -13.34, 1.52], ["P", 4.16, -15.91, 5.5], ["P", 5.6, -12.94, 5.41], ["P", 4.68, -10.65, 0.72], ["P", 3.09, -10.37, 6.0], ["P", 3.42, -9.11, 3.25], ["P", 1.84, -8.07, 9.66], ["P", 8.13, -17.63, 5.2], ["P", 7.37, -9.37, -1.34], ["P", 5.53, -6.72, 3.43], ["P", 5.22, -6.52, 8.24], ["P", 10.26, -15.11, 5.71], ["P", 8.11, -13.11, 0.99], ["P", 7.08, -8.92, -6.09], ["P", 11.31, -11.38, 3.17], ["P", 11.08, -11.25, 7.28], ["P", 9.26, -8.81, -3.62], ["P", 7.2, -3.73, 3.07], ["P", 11.8, -13.13, 0.67], ["P", 10.62, -12.25, -1.73], ["P", 6.94, -0.8, 4.84], ["P", 12.44, -8.99, -0.93], ["P", 1.8, -4.44, -1.14], ["Ti", 1.22, -15.04, 0.99], ["Ti", 2.74, -16.88, 3.64], ["Ti", 1.23, -13.75, 3.25], ["Ti", -0.14, -13.27, 5.61], ["Ti", 1.34, -14.4, 7.92], ["Ti", -2.26, -10.58, 5.71], ["Ti", -0.6, -11.74, 7.7], ["Ti", -3.33, -7.89, 5.82], ["Ti", -1.8, -8.96, 7.93], ["Ti", 2.26, -17.83, 0.97], ["Ti", 3.65, -19.34, 3.04], ["Ti", 5.62, -16.6, 7.69], ["Ti", 3.13, -12.6, 1.28], ["Ti", 4.02, -14.1, 3.71], ["Ti", 2.69, -12.81, 5.58], ["Ti", 4.17, -14.15, 7.29], ["Ti", 0.92, -11.51, 0.89], ["Ti", 2.28, -11.24, 3.52], ["Ti", 0.65, -10.66, 5.46], ["Ti", 2.3, -11.69, 7.93], ["Ti", 0.77, -10.47, 9.87], ["Ti", 2.39, -11.36, 11.88], ["Ti", -0.29, -8.15, 0.93], ["Ti", 0.88, -9.1, 3.08], ["Ti", -0.5, -8.14, 5.64], ["Ti", 1.1, -9.22, 7.61], ["Ti", -0.65, -8.09, 10.32], ["Ti", 1.39, -8.69, 12.11], ["Ti", -1.42, -5.58, 5.63], ["Ti", -0.08, -6.65, 8.04], ["Ti", 4.11, -15.29, 1.16], ["Ti", 5.37, -16.43, 3.3], ["Ti", 3.15, -12.94, -3.48], ["Ti", 4.33, -13.87, -1.31], ["Ti", 6.53, -15.37, 5.38], ["Ti", 8.47, -15.88, 7.21], ["Ti", 5.67, -12.94, 0.87], ["Ti", 6.71, -13.62, 3.22], ["Ti", 6.89, -13.57, 7.67], ["Ti", 5.16, -12.75, 9.81], ["Ti", 6.47, -13.72, 12.42], ["Ti", 4.49, -10.66, -3.65], ["Ti", 5.7, -11.37, -1.5], ["Ti", 5.05, -11.19, 3.31], ["Ti", 5.02, -11.34, 7.32], ["Ti", 3.64, -10.06, 9.94], ["Ti", 4.97, -11.26, 12.14], ["Ti", 2.83, -8.42, -3.37], ["Ti", 4.82, -8.91, -1.13], ["Ti", 2.67, -9.13, 0.97], ["Ti", 2.23, -8.21, 5.37], ["Ti", 4.08, -8.74, 7.67], ["Ti", 3.99, -8.6, 12.41], ["Ti", 8.79, -18.49, 7.53], ["Ti", 1.41, -6.01, 1.08], ["Ti", 3.02, -6.7, 3.31], ["Ti", 1.37, -5.65, 5.44], ["Ti", 2.64, -6.54, 7.74], ["Ti", 7.2, -15.56, 1.21], ["Ti", 8.65, -15.71, 3.81], ["Ti", 0.15, -3.39, 0.54], ["Ti", 1.4, -4.1, 3.07], ["Ti", 6.16, -12.99, -3.71], ["Ti", 7.06, -14.2, -1.3], ["Ti", 9.52, -15.46, 9.84], ["Ti", 0.07, -16.53, 3.23], ["Ti", 8.37, -13.37, 5.43], ["Ti", 10.14, -13.52, 7.84], ["Ti", 8.1, -12.98, 10.18], ["Ti", -1.65, -14.34, 3.65], ["Ti", 7.13, -10.59, 1.0], ["Ti", 8.61, -11.68, 3.22], ["Ti", 6.96, -10.74, 5.3], ["Ti", 8.49, -11.34, 7.28], ["Ti", 6.77, -10.58, 9.33], ["Ti", 7.75, -11.02, 11.98], ["Ti", 6.21, -10.56, 14.4], ["Ti", -3.79, -11.82, 7.81], ["Ti", 6.61, -8.2, -3.55], ["Ti", 5.26, -8.43, 1.68], ["Ti", 7.28, -8.7, 3.26], ["Ti", 5.07, -8.79, 4.97], ["Ti", 6.66, -8.53, 7.32], ["Ti", 5.78, -8.27, 10.0], ["Ti", 6.64, -8.58, 12.54], ["Ti", 10.66, -17.62, 5.62], ["Ti", -4.7, -9.17, 7.91], ["Ti", 4.66, -6.37, -3.33], ["Ti", 6.33, -6.87, -0.99], ["Ti", 4.53, -5.98, 0.99], ["Ti", 4.74, -6.19, 5.83], ["Ti", 3.87, -6.79, 10.41], ["Ti", 5.57, -6.06, 12.58], ["Ti", 11.34, -16.17, 7.82], ["Ti", -3.11, -13.07, 5.5], ["Ti", 4.35, -4.45, -1.37], ["Ti", 3.08, -3.59, 0.98], ["Ti", 4.68, -4.38, 3.32], ["Ti", 3.28, -3.75, 5.85], ["Ti", 4.03, -4.36, 8.72], ["Ti", 10.07, -13.84, 2.41], ["Ti", 1.41, -0.79, 1.11], ["Ti", 3.03, -2.05, 3.25], ["Ti", 7.51, -10.59, -3.74], ["Ti", 8.25, -11.84, -1.28], ["Ti", -0.57, -18.3, 0.9], ["Ti", 11.06, -12.88, 5.16], ["Ti", 1.58, -13.37, -1.21], ["Ti", 9.97, -11.46, 0.83], ["Ti", 10.03, -10.3, 5.19], ["Ti", 9.71, -10.73, 9.62], ["Ti", -0.87, -11.68, 3.41], ["Ti", 10.05, -9.68, -1.27], ["Ti", 8.3, -8.22, 0.76], ["Ti", 9.86, -9.4, 2.68], ["Ti", 8.46, -8.06, 5.46], ["Ti", 9.64, -8.89, 7.57], ["Ti", 8.29, -8.27, 9.94], ["Ti", -1.85, -9.03, 3.5], ["Ti", 1.52, -15.41, 5.5], ["Ti", 8.93, -7.16, -1.8], ["Ti", 7.16, -5.83, 1.72], ["Ti", 9.24, -6.88, 3.12], ["Ti", 7.33, -5.59, 4.77], ["Ti", 8.31, -6.46, 7.79], ["Ti", 6.7, -5.57, 10.06], ["Ti", 8.33, -6.22, 12.23], ["Ti", 12.77, -15.01, 5.52], ["Ti", 2.85, -16.18, -1.11], ["Ti", 5.82, -3.47, 0.86], ["Ti", 6.02, -3.19, 5.27], ["Ti", 6.56, -4.35, 7.51], ["Ti", 12.85, -13.45, 3.0], ["Ti", -2.03, -10.84, 9.76], ["Ti", 5.68, -1.62, 2.85], ["Ti", 10.27, -10.99, -3.78], ["Ti", 12.72, -10.67, 5.28], ["Ti", 3.01, -11.04, -1.18], ["Ti", 11.11, -7.97, 0.93], ["Ti", 12.54, -8.88, 3.19], ["Ti", 11.26, -7.82, 5.45], ["Ti", 1.08, -9.24, -1.19], ["Ti", 9.71, -5.7, 0.51], ["Ti", 11.64, -6.24, 3.2], ["Ti", 9.98, -5.44, 5.41], ["Ti", 11.19, -5.98, 7.62], ["Ti", 9.8, -5.44, 9.89], ["Ti", -0.11, -6.61, 3.34], ["Ti", 2.51, -13.27, 9.91], ["Ti", 9.75, -4.19, 2.96], ["Ti", 8.68, -2.8, 5.12], ["Ti", 9.26, -3.68, 7.5], ["Ti", 8.48, -2.98, 9.77], ["Ti", -1.32, -3.93, 3.31], ["Ti", 7.21, -1.35, 7.28], ["Ti", 12.42, -10.64, 0.96], ["Ti", 14.21, -11.05, 2.99], ["Ti", 5.8, -18.46, 5.69], ["Ti", 13.87, -7.89, 0.89], ["Ti", 4.56, -8.86, -5.59], ["Ti", 6.59, -15.25, 9.87], ["Ti", 14.29, -6.38, 3.1], ["Ti", 13.16, -5.56, 5.45], ["Ti", 2.87, -6.95, -0.99], ["Ti", 11.41, -3.21, 5.95], ["Ti", 3.22, -10.15, 14.44], ["Ti", 10.67, -1.1, 7.62], ["Ti", 15.17, -10.36, 0.62], ["Ti", 5.74, -11.42, -6.05]]}, "notes_on_the_results": {"doubts": ["In the relaxation up to 27% of a cell's atoms on sites moved by over 0.6 Å, so the lattice has partly rebuilt itself, and the name says only how it began.", "A cell changed its shape by 7%, which a film's surroundings might not allow."]}, "run_times": ["relaxations with the learned potential PET-MAD, and not DFT, 4 runs (192 atoms): 35 to 694 s each on 4 vCPUs (AMD EPYC, Intel Xeon).", "PBEsol relaxation, in VASP, 9 runs (192 atoms): 743 to 10,069 s each on 32 vCPUs (AMD EPYC, Intel Xeon).", "r²SCAN single point with optical matrix elements, in VASP, 6 runs (192 atoms): 4,012 to 6,758 s each on 32 vCPUs (AMD EPYC, Intel Xeon).", "PBEsol single point with optical matrix elements, in VASP, 6 runs (192 atoms): 3,142 to 5,657 s each on 32 vCPUs (AMD EPYC).", "LDA single point with optical matrix elements, in VASP, 6 runs (192 atoms): 2,793 to 5,001 s each on 32 vCPUs (AMD EPYC, Intel Xeon)."]}